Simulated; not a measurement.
{"formula": "Sc4MgRu", "space_group": "P4/mmm", "property": "altermagnetism and spin splitting", "method": {"name": "r²SCAN", "program": "dft", "known_error": "Its classing of a given order agreed with a second analysis for all 137 antiferromagnets in our tests, so it is as sure as the calculated order and structure."}, "notes": ["The remaining notes are on the crystal's structure and ground state.", "r²SCAN can give a metal moments that are too large, or that the real one lacks, and can choose the wrong order."], "values": {"is_altermagnet": false, "largest_spin_moment_within_a_sphere_μB": 0.59}, "structure": {"cell": {"a": 3.273, "c": 12.155}, "sites": [["Sc", "2g", 0, 0, 0.3758], ["Sc", "2h", 0.5, 0.5, 0.1851], ["Mg", "1a", 0, 0, 0], ["Ru", "1d", 0.5, 0.5, 0.5]], "relaxed_in": "r²SCAN", "starting_structure": "a calculated one from the Alexandria database"}, "ground_state": {"method": "r²SCAN", "program": "dft", "energy_above_hull_meV_per_atom": 47, "magnetic_order": "antiferromagnetic"}, "notes_on_the_results": {"notes": ["In the calculated order, spins are parallel out to 3.27 Å, and opposed in all of the Sc2–Sc2 pairs at 4.50 Å and in none at 4.63 Å. An element's sites are numbered as they come in the structure. The real crystal's pattern can be another.", "It isn't an altermagnet, since a translation takes one spin's atoms to the other's, which makes the two spins' bands the same at every k-point. None of the orders that were searched is one."]}}